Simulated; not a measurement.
{"formula": "RbAgC2", "space_group": "P4/mmm", "property": "effective masses", "method": {"name": "r²SCAN without spin–orbit coupling or phonons, as the bare bands' conductivity masses, averaged over each edge's carriers at 300 K", "program": "The DFT code and BoltzTraP2 26.3.1", "known_error": "In our tests against HSE06 with spin–orbit coupling, r²SCAN's mean masses were 8% off for the electrons of 12 semiconductors and 13% off for the holes of nine, which were mostly too light."}, "notes": ["A carrier's mass is the harmonic mean over directions.", "The distance to the next band is the least at one k-point, among the states within 0.1 eV of the edge.", "Spin–orbit coupling splits a degenerate valence top, and can make the holes' density-of-states mass lighter.", "The remaining notes are on the crystal's structure and ground state.", "In an intermetallic compound, boride, carbide or silicide of a transition metal, the gap in r²SCAN can be too wide as well as too narrow."], "structure": {"cell": {"a": 4.497, "c": 5.293}, "sites": [["Rb", "1a", 0, 0, 0], ["Ag", "1d", 0.5, 0.5, 0.5], ["C", "2h", 0.5, 0.5, 0.1171]], "relaxed_in": "r²SCAN", "starting_structure": "a calculated one from the Materials Cloud three-dimensional crystals database, as copied in the data set Massive Atomic Diversity"}, "values": {"electron_mass_mₑ": 0.63, "electron_masses_by_direction_mₑ": {"in the ab plane": 1.0, "along c": 0.35}, "electron_density_of_states_mass_mₑ": 3.6, "effective_density_of_conduction_states_at_300_K_per_cm3": 1.7e+20, "conduction_bottom_at": "A", "distance_to_the_next_conduction_band_eV": 0.0, "hole_mass_mₑ": 1.2, "hole_masses_by_direction_mₑ": {"in the ab plane": 3.1, "along c": 0.52}, "hole_density_of_states_mass_mₑ": 2.8, "effective_density_of_valence_states_at_300_K_per_cm3": 1.2e+20, "valence_top_at": "Z", "distance_to_the_next_valence_band_eV": 0.0}, "ground_state": {"method": "r²SCAN", "program": "dft", "energy_above_hull_meV_per_atom": 359, "magnetic_order": "none"}, "notes_on_the_results": {"notes": ["Two bands meet at the conduction bottom, to within 5 meV.", "Two bands meet at the valence top, to within 5 meV."]}, "run_times": {"this_property": ["r²SCAN single point with band energies, 7 runs (4 atoms, 5×5×5 k-mesh): from 5 s (bands at 1 k-point) to 10 s (bands at 320 k-points) on 4 vCPUs (AMD EPYC), summing to 54 s.", "BoltzTraP2, band interpolation and Boltzmann transport (4 atoms, 4 bands, 735 irreducible k-points): 35 s on 4 vCPUs (AMD EPYC).", "Together these used 5.9 vCPU-minutes."]}}